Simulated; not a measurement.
{"formula": "La4Al2O9", "space_group": "P2_1/c", "property": "point defect", "of": {"defect": "La on Al's site", "site": ["Al", "4e", 0.1503, 0.1937, 0.6229]}, "method": {"name": "DD-RSH-CAM supercell at one k-point, with the atoms held where r²SCAN left them after a search in PBEsol, and corrected for its size", "program": "VASP 6.6.1, with our DFT code for the band gap and the permittivities, and pydefect 0.10.1 for the correction"}, "notes": ["The remaining notes are on the crystal's structure and ground state.", "The gap in r²SCAN is typically 20 to 30% too narrow, by our tests."], "caution": "Some of these results are doubtful; see the notes after them.", "values": {"host_band_gap_eV": 7.2, "stable_charges": [2, 0, -1, -2, -3, -4], "transition_levels": [{"charges": "+2/0", "above_valence_band_eV": 2.04, "below_conduction_band_eV": 5.17}, {"charges": "0/-1", "above_valence_band_eV": 6.08, "below_conduction_band_eV": 1.13}, {"charges": "-1/-2", "above_valence_band_eV": 6.47, "below_conduction_band_eV": 0.74}, {"charges": "-2/-3", "above_valence_band_eV": 6.55, "below_conduction_band_eV": 0.66}, {"charges": "-3/-4", "above_valence_band_eV": 7.09, "below_conduction_band_eV": 0.11}]}, "structure": {"cell": {"a": 7.946, "b": 11.087, "c": 11.449, "beta": 109.82}, "sites": [["La", "4e", 0.0246, 0.0943, 0.2922], ["La", "4e", 0.1667, 0.6256, 0.5737], ["La", "4e", 0.3369, 0.1262, 0.9173], ["La", "4e", 0.4721, 0.5811, 0.188], ["Al", "4e", 0.1503, 0.1937, 0.6229], ["Al", "4e", 0.2721, 0.6957, 0.8689], ["O", "4e", 0.0633, 0.7392, 0.8778], ["O", "4e", 0.0703, 0.0079, 0.8981], ["O", "4e", 0.1374, 0.2284, 0.4708], ["O", "4e", 0.2029, 0.0445, 0.6748], ["O", "4e", 0.2694, 0.7172, 0.2388], ["O", "4e", 0.281, 0.2156, 0.2471], ["O", "4e", 0.279, 0.5443, 0.8268], ["O", "4e", 0.4146, 0.7336, 0.0172], ["O", "4e", 0.4252, 0, 0.1064]], "relaxed_in": "r²SCAN", "starting_structure": "a calculated one from the Materials Project"}, "ground_state": {"method": "r²SCAN", "program": "our DFT code", "energy_above_hull_meV_per_atom": 12, "magnetic_order": "none"}, "notes_on_the_results": {"notes": ["Charges from +2 to −4 were calculated, in a supercell of 120 atoms whose images lie 11.5 Å apart. There, at one mean-value k-point, away from Γ, VASP relaxed 32 defect structures with PBEsol, and then, with r²SCAN, the best at each charge that the defect held. A relaxation stops, often at its first step in the second functional, once it is predicted to gain under 4 meV more in the first or 8 meV in the second, and that gain is counted. One that runs out of steps may have up to 50 meV left. The size correction (after Kumagai and Oba) uses a static permittivity of 13.2 to 17.8 by axis. Of two sites it is on the one that is lowest at a charge of 0, by 0.26 eV in PBEsol. Its other charges were started only there, and on another site its levels may differ.", "VASP then ran DD-RSH-CAM on eight of the defect's structures and on the perfect cell, with the atoms held. Those are the states that were stable in r²SCAN or might become so, with any other spin that lay lowest in PBEsol but that neither of the two could hold, and the hybrid hasn't tested any other charge. The valence-band top is the perfect cell's highest level, moved by r²SCAN's step from its k-point to the true top, and the gap of 7.2 eV is DD-RSH-CAM's by our DFT code. DD-RSH-CAM's share of exact exchange falls from 100% at short range to 28% at long range, which is the inverse of the crystal's electronic permittivity, and is half way between at 0.4 Å.", "As the Fermi level rises through the gap, the defect's charge goes from +2 to 0, then −1, then −2, then −3, then −4. (+2/0) lies 2.04 eV above the valence-band top and 5.17 eV below the conduction-band bottom. It takes more than one electron at once (negative U), and there the charge +1 lies 0.12 eV higher. (0/−1) lies 6.08 eV above the valence-band top and 1.13 eV below the conduction-band bottom. (−1/−2) lies 6.47 eV above the valence-band top and 0.74 eV below the conduction-band bottom. (−2/−3) lies 6.55 eV above the valence-band top and 0.66 eV below the conduction-band bottom. (−3/−4) lies 7.09 eV above the valence-band top and 0.11 eV below the conduction-band bottom.", "Counting from the valence-band top, the study from r²SCAN's energies, in HSE06's gap of 5.7 eV, has (+2/+1) unsettled at 0.81 eV; (+1/0) at 1.06 eV; (0/−1) at 4.96 eV; (−1/−2) at 5.40 eV; (−2/−3) at 5.56 eV. That puts (+1/0) 4.65 eV, (0/−1) 0.75 eV, (−1/−2) 0.31 eV and (−2/−3) 0.16 eV below HSE06's conduction-band bottom. That study's energy at a charge of +1 isn't plain r²SCAN's, whose self-interaction tends to spread a carrier. The trapped hole's energy is taken from its orbital, as calculated in the same structure without that carrier.", "At a charge of 0, it has 4 O at 2.18 to 2.44 Å, where Al had 4 O at 1.76 Å, and lies 0.8 Å off the site, and 2 O atoms have moved 0.7 Å off their sites. At a charge of −1, with one unpaired electron and 57% of the atoms' spin on three La, it has 4 O at 2.22 to 2.41 Å, where Al had 4 O at 1.76 Å, and lies 0.8 Å off the site. At a charge of −2, with two unpaired electrons and 58% of the atoms' spin on three La, it has 4 O at 2.26 to 2.38 Å, where Al had 4 O at 1.76 Å, and lies 0.6 Å off the site, and 2 O atoms have moved 0.7 Å away from the defect's site. At a charge of +2, it has 4 O at 2.13 to 2.49 Å, where Al had 4 O at 1.76 Å, and lies 1.0 Å off the site, and one O atom has moved 1.6 Å off its site, and two O have formed a bond of 1.49 Å. At a charge of −3, with one unpaired electron and 54% of the atoms' spin on four La, it has 4 O at 2.26 to 2.34 Å, where Al had 4 O at 1.76 Å, and lies 0.4 Å off the site, and 2 O atoms have moved 0.8 Å away from the defect's site.", "At a charge of +2, DD-RSH-CAM leaves a force of 1.3 eV/Å, net of any in the perfect cell, on an atom, so that state might gain up to some tenths of an eV by relaxing. With self-interaction taken out, the study in r²SCAN traps a hole 1.06 eV from the valence-band top, at a charge of +1. Methods can differ by half an eV or more on such a carrier, even on one structure.", "Where La has a partly filled d or f shell, its levels are less sure, since its structures and spins come from semilocal functionals, and a hybrid too can misplace such a shell. Much of the conduction-band bottom lies on La, whose 4f levels r²SCAN misplaces, so the defect's levels are less sure than usual. That near the conduction-band bottom, and at so high a charge, (−3/−4) may not lie in the gap at all, given the error of the correction for the cell's size.", "Each charge's spin was chosen at a k-point that splits degenerate levels, and in PBEsol unless another came close there, so a higher one may be the true one. An electron that might trap itself beside it wasn't sought. This La has its usual valence at a charge of 0, so at −2, −3 and −4 the last electrons may be trapped on the host's atoms beside it. This La has no valence electron left to give once the defect's charge is 0, so at +2 the further holes are on the host's atoms. Only the nearest neighbours are listed, so longer bonds may be left out.", "In r²SCAN another spin lay about as low at a charge of −3. The hybrid may not have been run with that spin, so such a charge may be more stable than it seems here.", "The charge −2 is stable by only 0.04 eV, which is within this method's error, so it may not be stable at all. In the study in r²SCAN, but for the move of the valence-band top to HSE06's, the last hole at a charge of +2 is bound hardly more deeply, if at all, than one that traps itself in the perfect crystal, which gains 0.65 eV with its self-interaction avoided. So it may belong or pass to the host, and that charge may not be stable. In our tests on nine oxides of Zn, Cd or main-group metals, DD-RSH-CAM's gap was always wider than the measured one, by 0.7 eV on average. So this gap may be too wide, and levels may lie nearer one edge or both than is given."], "on_the_method": {"known_error": "This sort of defect wasn't checked systematically, but donors' levels deeper than 0.1 eV were 0.4 eV from measured ones on average, and anion vacancies' 0.2 eV."}}, "run_times": {"this_property": ["Our DFT code, r²SCAN DFPT permittivity and Born charges with their ground state (60 atoms, 12 k-points, further k-points of its own for the field's response): 65 s on 16 vCPUs (AMD EPYC).", "Our DFT code, RPA@r²SCAN dielectric matrix at one q-point with its ground state (60 atoms, 1 k-point, 3,958 empty bands, 100 eV screening cutoff): 6.4 min on 16 vCPUs (AMD EPYC).", "Our DFT code, DD-RSH-CAM single point (60 atoms, 6 k-points): 4.4 min on 32 vCPUs (AMD EPYC).", "Our DFT code, DD-RSH-CAM's screened stand-in single point with band energies (60 atoms, 6 k-points, bands at 1 k-point): 7.7 min on 32 vCPUs (AMD EPYC).", "Our DFT code, r²SCAN single point (60 atoms, 12 k-points): 15 s on 16 vCPUs (AMD EPYC).", "Our DFT code, HSE06 single point with band energies (60 atoms, 6 k-points, bands at 1 k-point): 7.9 min on 32 vCPUs (AMD EPYC).", "Our DFT code, r²SCAN single point with band energies (60 atoms, 24 k-points, bands at 4 k-points): 22 s on 16 vCPUs (AMD EPYC).", "Our DFT code, r²SCAN DFPT Γ-point phonons, permittivity and Born charges with their ground state (60 atoms, 12 k-points, further k-points of its own for the field's response): 6.8 min on 16 vCPUs (AMD EPYC).", "pydefect, finite-size charge corrections, 47 runs: 2 to 10 s each on 4 vCPUs, summing to 2.1 min.", "Its runs, timed or not, include those on the perfect crystal, and the semilocal search for the defect's structures."]}}